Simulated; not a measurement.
{"formula": "RbMnO4", "space_group": "Pnma", "property": "orbital make-up of the electronic states", "method": {"name": "r²SCAN, with Löwdin's projections of the states", "program": "our DFT code", "known_error": "In our tests on 61 crystals, our DFT code and VASP agreed within 0.05 eV on a centre and 1 point on a share nine times in ten, but another choice of orbitals often changes a share by 10 to 60% of itself, and typically moves a centre by 0.1 eV, or by 0.3 for an early metal's d and 0.7 for a metal's p."}, "notes": ["Our DFT code projects the states on free atoms' orbitals, made orthogonal by Löwdin's method, and our own script averages over energy, so counts and shares are approximate.", "A shell's centre is the mean energy of the middle 80% of its filled states, over all its element's atoms, and its marks are the means around their 10% and 90% points. Its count includes its share of the bonds, so a formally empty shell has one too.", "What a shell has below the lowest energy that is counted, as in the 2s bands of N, O and F, is left out, so its count can be short.", "Energies are from the valence-band top, and states are counted down to −12 eV, or −17 for Rb 4p. A shell may have gaps between its marks, so its centre is a mean and needn't be a level. Weight in a distant band can pull a mark far out, and the centre too.", "The shares of the highest filled and the lowest empty state are means over any states that are degenerate with them. Those within 0.3 eV can differ, since a flatter band nearby can outweigh that state.", "The rest of the states lies in shells that aren't named, such as most elements' outer s, or in no orbital, as between the atoms. Most metals' empty p shells aren't projected on, so their neighbours' counts and shares take in part of that weight.", "These states are calculated without spin–orbit coupling, which would split Rb 4p.", "The remaining notes are on the crystal's structure and ground state.", "The gap in r²SCAN is typically 20 to 30% too narrow, by our tests."], "values": {"filled_shells": {"Rb 4p": {"electrons_per_atom": 6.0, "centre_eV": -7.73, "lower_mark_eV": -7.8, "upper_mark_eV": -7.5}, "Mn 3d": {"electrons_per_atom": 4.7, "centre_eV": -4.08, "lower_mark_eV": -4.4, "upper_mark_eV": -3.9}, "O 2p": {"electrons_per_atom": 4.6, "centre_eV": -1.9, "lower_mark_eV": -4.2, "upper_mark_eV": -0.2}}, "shares_within_0.3_eV_of_the_valence_band_top_percent": {"O 2p": 99, "the rest": 1}, "shares_within_0.3_eV_of_the_conduction_band_bottom_percent": {"O 2p": 49, "Mn 3d": 48, "the rest": 3}, "shares_of_the_highest_filled_state_percent": {"O 2p": 99, "the rest": 1}, "shares_of_the_lowest_empty_state_percent": {"Mn 3d": 49, "O 2p": 45, "the rest": 6}}, "structure": {"cell": {"a": 9.574, "b": 5.62, "c": 7.626}, "sites": [["Rb", "4c", 0.1904, 0.25, 0.1513], ["Mn", "4c", 0.0467, 0.25, 0.7058], ["O", "4c", 0.1427, 0.25, 0.5354], ["O", "4c", 0.3855, 0.25, 0.8469], ["O", "8d", 0.0795, 0.0185, 0.8203]], "relaxed_in": "r²SCAN", "starting_structure": "a measured one from the Crystallography Open Database"}, "ground_state": {"method": "r²SCAN", "program": "our DFT code", "energy_above_hull_meV_per_atom": 12, "magnetic_order": "none"}, "notes_on_the_results": {"notes": ["The highest energy at which Rb 4p holds most of the states is −7.58 eV, and the next band begins 3.00 eV above that."]}, "run_times": {"this_property": ["Our DFT code, r²SCAN single point with density of states (24 atoms, 60 k-points, 480-point k-mesh for the density of states): 38 s on 16 vCPUs (AMD EPYC)."]}}